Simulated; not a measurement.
{"formula": "Cs2S2O3", "space_group": "P2_1/c", "property": "orbital make-up of the electronic states", "method": {"name": "r²SCAN, with Löwdin's projections of the states", "program": "our DFT code", "known_error": "In our tests on 61 crystals, our DFT code and VASP agreed within 0.05 eV on a centre and 1 point on a share nine times in ten, but another choice of orbitals often changes a share by 10 to 60% of itself, and typically moves a centre by 0.1 eV, or by 0.3 for an early metal's d and 0.7 for a metal's p."}, "notes": ["Our DFT code projects the states on free atoms' orbitals, made orthogonal by Löwdin's method, and our own script averages over energy, so counts and shares are approximate.", "A shell's centre is the mean energy of the middle 80% of its filled states, over all its element's atoms, and its marks are the means around their 10% and 90% points. Its count includes its share of the bonds, so a formally empty shell has one too.", "What a shell has below the lowest energy that is counted, as in the 2s bands of N, O and F, is left out, so its count can be short.", "Energies are from the valence-band top, and states are counted down to −12 eV, or −17 for Cs 5p. A shell may have gaps between its marks, so its centre is a mean and needn't be a level. Weight in a distant band can pull a mark far out, and the centre too.", "The shares of the highest filled and the lowest empty state are means over any states that are degenerate with them. Those within 0.3 eV can differ, since a flatter band nearby can outweigh that state.", "The empty d shell of Cs isn't projected on, so the other atoms' shares take in part of that weight.", "These states are calculated without spin–orbit coupling, which would split Cs 5p.", "The remaining notes are on the crystal's structure and ground state.", "The gap in r²SCAN is typically 20 to 30% too narrow, by our tests."], "caution": "Some of these results are doubtful; see the notes after them.", "structure": {"cell": {"a": 6.499, "b": 10.978, "c": 9.564, "beta": 96.76}, "sites": [["Cs", "4e", 0.2105, 0.0895, 0.3019], ["Cs", "4e", 0.2891, 0.7153, 0.4884], ["S", "4e", 0.1929, 0.097, 0.9112], ["S", "4e", 0.2795, 0.0722, 0.7174], ["O", "4e", 0.1176, 0.1258, 0.6146], ["O", "4e", 0.2991, 0.5605, 0.1924], ["O", "4e", 0.4815, 0.1331, 0.7108]], "relaxed_in": "r²SCAN", "starting_structure": "a calculated one from the Open Quantum Materials Database"}, "values": {"filled_shells": {"Cs 5p": {"electrons_per_atom": 6.0, "centre_eV": -7.2, "lower_mark_eV": -7.6, "upper_mark_eV": -6.4}, "S 3p": {"electrons_per_atom": 3.0, "centre_eV": -2.09, "lower_mark_eV": -6.5, "upper_mark_eV": -0.1}, "O 2p": {"electrons_per_atom": 4.9, "centre_eV": -3.4, "lower_mark_eV": -7.1, "upper_mark_eV": -1.1}}, "shares_within_0.3_eV_of_the_valence_band_top_percent": {"S 3p": 78, "O 2p": 18, "the rest": 3}, "shares_within_0.3_eV_of_the_conduction_band_bottom_percent": {"S 3p": 35, "O 2p": 8, "the rest": 57}, "shares_of_the_highest_filled_state_percent": {"S 3p": 81, "O 2p": 16, "the rest": 3}, "shares_of_the_lowest_empty_state_percent": {"S 3p": 33, "O 2p": 4, "the rest": 63}}, "ground_state": {"method": "r²SCAN", "program": "our DFT code", "energy_above_hull_meV_per_atom": 44, "magnetic_order": "none"}, "notes_on_the_results": {"notes": ["The highest energy at which Cs 5p holds most of the states is −6.76 eV, and the next band begins 0.30 eV above that.", "The rest of the states lies in shells that aren't named, such as most elements' outer s, or in no orbital, as between the atoms. At the conduction-band bottom it is so large that the named shells are a poor description. Most metals' empty p shells aren't projected on, so their neighbours' counts and shares take in part of that weight."]}, "run_times": {"this_property": ["Our DFT code, r²SCAN single point with density of states (28 atoms, 36 k-points, 270-point k-mesh for the density of states): 89 s on 16 vCPUs (Intel Xeon)."]}}